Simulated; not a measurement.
{"formula": "Ga2HfBr4Cl2", "space_group": "C2/m", "property": "spin–orbit splittings at the band edges", "method": {"name": "r²SCAN with spin–orbit coupling", "program": "dft", "known_error": "In our tests on 11 semiconductors with no atom heavier than tellurium, r²SCAN's split-off energies were typically 5% under the measured ones (in Carrier and Wei, arXiv:cond-mat/0403409), while its gaps are usually too narrow, and its spin splittings have had only one test against measurement (Sakano et al., arXiv:1205.3005)."}, "notes": ["The bands, and so the gap, were made self-consistent with spin–orbit coupling, with no atom moved.", "The crystal has an inversion, which with time reversal keeps every level twofold, so no band's spins are split.", "Coordinates of k are in the reciprocal axes of the conventional cell.", "The remaining notes are on the crystal's structure and ground state.", "The gap of a halide in r²SCAN+rVV10 is typically 25 to 35% too narrow, by our tests."], "caution": "The crystal's structure or ground state is in some doubt; see the notes after the results.", "structure": {"cell": {"a": 12.014, "b": 7.335, "c": 6.207, "beta": 101.67}, "sites": [["Ga", "4i", 0.2886, 0, 0.7747], ["Hf", "2a", 0, 0, 0], ["Br", "8j", 0.0997, 0.2492, 0.8037], ["Cl", "4i", 0.1615, 0, 0.3054]], "relaxed_in": "r²SCAN+rVV10", "starting_structure": "a calculated one from the Alexandria database"}, "values": {"r²SCAN_gap_without_the_coupling_eV": 2.97, "r²SCAN_gap_with_the_coupling_eV": 2.93, "valence_top_at": "near k = (1, 0.17, 0)", "conduction_bottom_at": "Γ", "valence_spin_splitting_meV": 0, "valence_spin_splitting_coefficient_α_eV_Å": 0, "conduction_spin_splitting_meV": 0, "conduction_spin_splitting_coefficient_α_eV_Å": 0}, "ground_state": {"method": "r²SCAN+rVV10", "program": "dft", "energy_above_hull_meV_per_atom": 61, "magnetic_order": "none"}, "notes_on_the_results": {"notes": ["Without the coupling, neither edge is a threefold level that lies clear of the other bands, so no split-off energy is given.", "The remaining notes are on the crystal's structure and ground state.", "The crystal's relaxation moved far from the starting structure."]}, "run_times": {"this_property": ["r²SCAN single point, 2 runs (9 atoms): 4 s (36 k-points) and 8 s (150 k-points) on 4 vCPUs (AMD EPYC).", "r²SCAN single point with band energies, 2 runs (9 atoms, 36 k-points): 11 s (bands at 84 k-points) and 12 s (bands at 18 k-points) on 4 vCPUs.", "r²SCAN+SOC single point with band energies (9 atoms, 36 k-points, with a search for the band edges over many further k-points): 18 s on 16 vCPUs (Intel Xeon).", "Together these used 7.1 vCPU-minutes."]}}